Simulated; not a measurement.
{"formula": "KCoTiSe3", "space_group": "P2_1/m", "property": "altermagnetism and spin splitting", "method": {"name": "r²SCAN", "program": "dft", "known_error": "Its classing of a given order agreed with a second analysis for all 137 antiferromagnets in our tests, so it is as sure as the calculated order and structure."}, "notes": ["These values belong to the calculated collinear order, which may well not be the real one, and another order would have others.", "In the calculated order, spins are opposed in all of the Co–Co pairs at 2.70 Å and in none at 3.73 Å. The real crystal's pattern can be another.", "The remaining notes are on the crystal's structure and ground state.", "r²SCAN's large moments can open a gap in a chalcogenide or pnictide of Fe, Co or Ni that is really a metal, as FeSe is, though a real gap may also be over twice as wide.", "r²SCAN can choose the wrong magnetic order, or give one to a crystal that really has none."], "caution": "The crystal's structure or ground state is in some doubt; see the notes after the results.", "structure": {"cell": {"a": 8.589, "b": 3.728, "c": 9.549, "beta": 113.27}, "sites": [["K", "2e", 0.2358, 0.25, 0.254], ["Co", "2e", 0.0789, 0.25, 0.607], ["Ti", "2e", 0.6923, 0.25, 0.1648], ["Se", "2e", 0.1144, 0.25, 0.8654], ["Se", "2e", 0.5313, 0.25, 0.8628], ["Se", "2e", 0.7717, 0.25, 0.4497]], "relaxed_in": "r²SCAN", "starting_structure": "a calculated one from the Alexandria database"}, "values": {"is_altermagnet": false, "largest_spin_moment_within_a_sphere_μB": 1.84}, "ground_state": {"method": "r²SCAN", "program": "dft", "energy_above_hull_meV_per_atom": 0, "magnetic_order": "antiferromagnetic"}, "notes_on_the_results": {"notes": ["It isn't an altermagnet, since an inversion takes one spin's atoms to the other's, which makes the two spins' bands the same at every k-point. None of the orders that were searched is one.", "The remaining notes are on the crystal's structure and ground state.", "Against the structure on which the magnetic orders were first compared, the lowest one's relaxation strains the crystal by up to 1.1% and shifts atoms by up to 0.12 Å."]}}